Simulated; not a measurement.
{"series": "Selective deposition: SiH₃(NiPr₂) [(diisopropylamino)silane], with no inhibitor, on two surfaces. The first is each member in turn, and the second is amorphous SiO₂ with 4.1 OH per nm²", "what_changes": "the first surface", "about": "These values are gathered from the members' own records, and the series may have further members that aren't given here. A pair of members is compared in the methods that have both. The methods disagree on it if two put it in opposite orders, each by more than any stated margin, and it's otherwise too close to tell if one is within that margin. Signs are counted likewise. A percentage is null where the mean size is within the margin. Agreement between methods doesn't show that they're right.", "quantities": [{"quantity": "log₁₀ of the precursor's uptake on the first surface over that on the second, at 250 °C", "methods_and_checks": ["Plane-wave PAW DFT, on periodic slabs. Learned potentials quenched any glass and proposed the poses and paths, and r²SCAN+rVV10 refined the lowest, so it gives the structures, bond lengths and charges. The other functionals' energies are single points on those structures, with hybrids only where the slab has a gap. A lower pose or path may exist, and only a few sorts of first reaction were searched. Rates are by transition-state theory, with the precursor at 10 Pa, and some vibrations only estimated. They can't exceed the collisions, so methods that reach that limit agree whatever their barriers. The precursor's uptake is how often an empty site gains it for at least a second. Where the bound molecule stays that long, every collision is assumed to count, less any that a calculated saddle before that state turns back. Otherwise it's the collisions times the chance of its likeliest reaction that leaves its central atom there. It has a range where a product can fall back or carry that atom off, or where the whole molecule, if it ignored its neighbours, would fill most sites but leaves within a second, as the further step that uses that state up takes a second or no time. Where r²SCAN+rVV10 has a by-product leave within that second, its calculated exit is the further step, and gives no range. A method that gives a member such a range has no value for it, so the tallies leave it out, and can overstate the agreement. An H that splits off on a metal is assumed not to return. rev-vdW-DF2 and optB88-vdW are close kin, so their agreement shows little. A star marks what is bound to the surface, and ·H a molecule or ligand that has taken up a hydrogen. This method's transition states missed our check against measurements: r²SCAN+rVV10 put 18 of 19, mostly of small molecules on silicon and metals, lower against the gas than experiments do, and was off by 0.38 eV on average (76% of their mean size, or 3.7 decades in a rate at 250 °C), and rev-vdW-DF2 by 0.30 eV (59%). A second check judged r²SCAN+rVV10's mean errors by pass marks that we fixed beforehand. Its measurements are mostly of small molecules, and its desorptions mostly of weakly bound ones, near 200 K. The 55 free-energy barriers to desorption from metals were 22% off, mostly too high, which passes, but is no better than guessing one value for all (rev-vdW-DF2 was 30% off, mostly too low, and misses). Without Au and Ag r²SCAN+rVV10's error is 32%, which would miss. The 31 on bare oxides and graphite were 18% off, which passes (rev-vdW-DF2 was 29% off, and misses). The 20 prefactors of desorption were 1.5 decades off, mostly too high, which only just passes, but is no better than guessing one value for all. The 16 free-energy barriers to a first reaction on metals were 26% off, mostly too low, which misses (rev-vdW-DF2 was 26% off, mostly too low, and misses). The 14 free-energy barriers to a layer's decomposition on metals were 51% off, mostly too high, which misses, and is no better than guessing one value for all (rev-vdW-DF2 was 50% off, and misses). The worst was four times too high, in a perfect layer that left its fragments no free site, and 3 more layers gave no value. The 10 chances that a precursor reacts at a collision were 4.2 decades off, too high in 8, which misses, and is no better than guessing one value for all (rev-vdW-DF2 was 4.0 decades off, too high in 8, and misses). About half of those references are our estimates from the dose that saturates a face, whereas the calculation is for its best site. The 12 chances that H₂ or CH₄ reacts at a collision with a metal were 1.6 decades off, too high in 12, which passes (rev-vdW-DF2 was 1.0 decades off, too high in 10, and passes). The 43 full layers' densities were 27% off, which misses. On metals the outcome was right for 42 of 43 molecules that react on heating, and 18 of 27 that leave whole, which misses. Another 5 of its slowest cases hadn't ended. No rate was checked for a precursor of Mo, Ru or Hf, on a native oxide, or for any precursor on a layer. Such calculations failed our test of whether they predict a measured selectivity. A kinetic rule, which we fixed beforehand, turned their energies into a call of growth on one surface, on the other, or with no selectivity. It was right for 22 of 50 published cases (44%), where always saying “no selectivity” is right for 25. Of the 25 selective cases it got 6 and had 3 backwards, and it called 9 of the other 25 selective. Where all the functionals agreed it was right for 19 of 38. On 24 further cases it got 11, as does that same guess. This tests the slabs, the energies and that rule together, and says nothing of any one energy's accuracy. The simpler comparisons of rates that are given here weren't tested themselves, and neither they nor the methods' agreement should be read as a forecast of whether or where a film grows. Each surface is one small, ideal patch, which is taken to stay as it is. A rate is that of the most reactive site that was found, however scarce, so a face with few such sites can seem as reactive as one with many. Steps, grain boundaries, dirt, later reactions, the precursor's decomposition in the gas and the growth of nuclei are left out, so a ratio of first steps' rates isn't a film's selectivity."], "members": [{"member": "bare Cu(111)", "note": "By r²SCAN+rVV10, on Cu(111) the precursor is taken up by reacting (SiH₃(NiPr₂) → SiH₂(NiPr₂)* + H*), at about 10^4 s⁻¹. On Cu(111) DFT didn't search for a barrier on the way to that path's start, so the rate may be too high. On Cu(111) that holds only if the H that it loses doesn't return. On SiO₂ the precursor is taken up by reacting (O–H* + SiH₃(NiPr₂) → O–SiH₃* + HNiPr₂), at about 10^4 s⁻¹. Its calculated uptake is within tenfold on the two by r²SCAN+rVV10 and optB88-vdW, but at least tenfold faster on Cu(111) by rev-vdW-DF2. It's over 1 s⁻¹ on both by all 3 methods. Its reaction on Cu(111) has these doubts. Its reaction energy is that of a lower form of the product, to which no way was calculated.", "r²SCAN+rVV10": 0.4, "rev-vdW-DF2": 1.0, "optB88-vdW": 0.0}, {"member": "bare Mo(110)", "note": "By r²SCAN+rVV10, on Mo(110) the precursor binds by 3.3 eV and stays, and is assumed to be taken up at every collision, which is an upper limit, as any barrier on its way in is left out. On SiO₂ the precursor is taken up by reacting (O–H* + SiH₃(NiPr₂) → O–SiH₃* + HNiPr₂), at about 10^4 s⁻¹. Its calculated uptake is within tenfold on the two by r²SCAN+rVV10 and optB88-vdW, but at least tenfold faster on Mo(110) by rev-vdW-DF2. It's over 1 s⁻¹ on both by all 3 methods.", "r²SCAN+rVV10": 0.4, "rev-vdW-DF2": 1.0, "optB88-vdW": 0.0}, {"member": "bare Ru(0001)", "note": "By r²SCAN+rVV10, on Ru(0001) the precursor is taken up by reacting (SiH₃(NiPr₂) → SiH₂(NiPr₂)* + H*), at about 10^4 s⁻¹. On Ru(0001) DFT didn't search for a barrier on the way to that path's start, so the rate may be too high. On SiO₂ the precursor is taken up by reacting (O–H* + SiH₃(NiPr₂) → O–SiH₃* + HNiPr₂), at about 10^4 s⁻¹. Its calculated uptake is within tenfold on the two by r²SCAN+rVV10 and optB88-vdW, but at least tenfold faster on Ru(0001) by rev-vdW-DF2. It's over 1 s⁻¹ on both by all 3 methods. Its binding on Ru(0001) has these doubts. The search for poses also met a reacted state (SiH₃(NiPr₂) → SiC₆H₁₄N* + H* + H* + H*) at about -4.6 eV in r²SCAN+rVV10, below the bound molecule and every product on the surface that is given. No path to it is given, so the molecule may be held more firmly than these values and rates suggest.", "r²SCAN+rVV10": 0.4, "rev-vdW-DF2": 1.0, "optB88-vdW": 0.0}, {"member": "bare W(110)", "note": "By r²SCAN+rVV10, on W(110) the precursor binds by 3.7 eV and stays, and is assumed to be taken up at every collision, which is an upper limit, as any barrier on its way in is left out. On SiO₂ the precursor is taken up by reacting (O–H* + SiH₃(NiPr₂) → O–SiH₃* + HNiPr₂), at about 10^4 s⁻¹. Its calculated uptake is within tenfold on the two by r²SCAN+rVV10 and optB88-vdW, but at least tenfold faster on W(110) by rev-vdW-DF2. It's over 1 s⁻¹ on both by all 3 methods.", "r²SCAN+rVV10": 0.4, "rev-vdW-DF2": 1.0, "optB88-vdW": 0.0}], "agreement": {"margin": 1.0, "all methods": {"on_each_member's_sign": {"agree": 0, "disagree": 0, "too_close_to_tell": 4}, "on_each_pair's_order": {"agree": 0, "disagree": 0, "too_close_to_tell": 6}}, "rev-vdW-DF2 against r²SCAN+rVV10": {"on_each_member's_sign": {"agree": 0, "disagree": 0, "too_close_to_tell": 4}, "on_each_pair's_order": {"agree": 0, "disagree": 0, "too_close_to_tell": 6}, "mean_difference": 0.6, "mean_absolute_difference_as_percent_of_the_mean_size": null, "mean_absolute_difference_in_changes_between_members_as_percent_of_their_mean_size": null}, "optB88-vdW against r²SCAN+rVV10": {"on_each_member's_sign": {"agree": 0, "disagree": 0, "too_close_to_tell": 4}, "on_each_pair's_order": {"agree": 0, "disagree": 0, "too_close_to_tell": 6}, "mean_difference": -0.4, "mean_absolute_difference_as_percent_of_the_mean_size": null, "mean_absolute_difference_in_changes_between_members_as_percent_of_their_mean_size": null}}}, {"quantity": "the precursor's binding energy on the first clean surface less that on the second, in eV, which is negative where the first binds it more strongly", "methods_and_checks": ["Plane-wave PAW DFT, on periodic slabs. Learned potentials quenched any glass and proposed the poses and paths, and r²SCAN+rVV10 refined the lowest, so it gives the structures, bond lengths and charges. The other functionals' energies are single points on those structures, with hybrids only where the slab has a gap. A lower pose or path may exist, and only a few sorts of first reaction were searched. This method's transition states missed our check against measurements: r²SCAN+rVV10 put 18 of 19, mostly of small molecules on silicon and metals, lower against the gas than experiments do, and was off by 0.38 eV on average (76% of their mean size, or 3.7 decades in a rate at 250 °C), and rev-vdW-DF2 by 0.30 eV (59%). A second check judged r²SCAN+rVV10's mean errors by pass marks that we fixed beforehand. Its measurements are mostly of small molecules, and its desorptions mostly of weakly bound ones, near 200 K. The 55 free-energy barriers to desorption from metals were 22% off, mostly too high, which passes, but is no better than guessing one value for all (rev-vdW-DF2 was 30% off, mostly too low, and misses). Without Au and Ag r²SCAN+rVV10's error is 32%, which would miss. The 31 on bare oxides and graphite were 18% off, which passes (rev-vdW-DF2 was 29% off, and misses). The 20 prefactors of desorption were 1.5 decades off, mostly too high, which only just passes, but is no better than guessing one value for all. The 16 free-energy barriers to a first reaction on metals were 26% off, mostly too low, which misses (rev-vdW-DF2 was 26% off, mostly too low, and misses). The 14 free-energy barriers to a layer's decomposition on metals were 51% off, mostly too high, which misses, and is no better than guessing one value for all (rev-vdW-DF2 was 50% off, and misses). The worst was four times too high, in a perfect layer that left its fragments no free site, and 3 more layers gave no value. The 10 chances that a precursor reacts at a collision were 4.2 decades off, too high in 8, which misses, and is no better than guessing one value for all (rev-vdW-DF2 was 4.0 decades off, too high in 8, and misses). About half of those references are our estimates from the dose that saturates a face, whereas the calculation is for its best site. The 12 chances that H₂ or CH₄ reacts at a collision with a metal were 1.6 decades off, too high in 12, which passes (rev-vdW-DF2 was 1.0 decades off, too high in 10, and passes). The 43 full layers' densities were 27% off, which misses. On metals the outcome was right for 42 of 43 molecules that react on heating, and 18 of 27 that leave whole, which misses. Another 5 of its slowest cases hadn't ended. No rate was checked for a precursor of Mo, Ru or Hf, on a native oxide, or for any precursor on a layer. These are calculated steps on ideal slabs, and no forecast of whether or where a film grows, even where the methods agree. A rule that we built on such steps called 22 of 50 published cases of selective deposition rightly (44%), where always saying “no selectivity” gets 25."], "members": [{"member": "bare Cu(111)", "r²SCAN+rVV10": -0.14, "rev-vdW-DF2": 0.32, "optB88-vdW": 0.66}, {"member": "bare Mo(110)", "r²SCAN+rVV10": -2.19, "rev-vdW-DF2": -1.85, "optB88-vdW": -1.41}, {"member": "bare Ru(0001)", "note": "Its binding on Ru(0001) has these doubts. The search for poses also met a reacted state (SiH₃(NiPr₂) → SiC₆H₁₄N* + H* + H* + H*) at about -4.6 eV in r²SCAN+rVV10, below the bound molecule and every product on the surface that is given. No path to it is given, so the molecule may be held more firmly than these values and rates suggest. The whole molecule has no bond to the face, but it also reacts there with no barrier, so this binding understates its affinity.", "r²SCAN+rVV10": 0.02, "rev-vdW-DF2": 0.23, "optB88-vdW": 0.43}, {"member": "bare W(110)", "r²SCAN+rVV10": -2.61, "rev-vdW-DF2": -2.11, "optB88-vdW": -1.63}], "agreement": {"margin": 0.05, "all methods": {"on_each_member's_sign": {"agree": 2, "disagree": 1, "too_close_to_tell": 1}, "on_each_pair's_order": {"agree": 5, "disagree": 1}}, "rev-vdW-DF2 against r²SCAN+rVV10": {"on_each_member's_sign": {"agree": 2, "disagree": 1, "too_close_to_tell": 1}, "on_each_pair's_order": {"agree": 5, "disagree": 1}, "mean_difference": 0.377, "mean_absolute_difference_as_percent_of_the_mean_size": 30.4, "mean_absolute_difference_in_changes_between_members_as_percent_of_their_mean_size": 10.0}, "optB88-vdW against r²SCAN+rVV10": {"on_each_member's_sign": {"agree": 2, "disagree": 1, "too_close_to_tell": 1}, "on_each_pair's_order": {"agree": 5, "disagree": 1}, "mean_difference": 0.743, "mean_absolute_difference_as_percent_of_the_mean_size": 59.9, "mean_absolute_difference_in_changes_between_members_as_percent_of_their_mean_size": 17.4}}}]}